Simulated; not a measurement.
{"formula": "SiC", "crystal": "3C-SiC", "space_group": "F-43m", "property": "how much a point defect lowers the lattice thermal conductivity", "of": {"defect": "Li between the atoms", "charge": 1, "unpaired_electrons": 0, "masses_amu": {"Li": 6.9}, "1e20_per_cm3_as_percent_of_the_atoms": 0.1}, "series": ["Defects between the atoms in 3C-SiC, at a charge of +1, as scatterers of heat", "Li between the atoms in 3C-SiC, at each charge, as a scatterer of heat", "Li between the atoms in different crystals, at a charge of +1, as a scatterer of heat"], "method": {"programs": "VASP 6.6.1 for the forces, phono3py 4.13 for three-phonon scattering and the Boltzmann equation, FourPhonon 1.3 for four-phonon scattering, and our own scripts for the sum over the three lowest branches, isotope scattering (by Tamura's formula), relaxations, force constants and T-matrix", "steps": ["The defect's spin and starting structure were taken from a separate search of ours in VASP, among several structures. By that search's energies in r²SCAN, set against HSE06's band edges, this is its stable charge for Fermi levels from 0 to 2.19 eV above the valence-band top, in a gap of 2.23 eV.", "It was relaxed in r²SCAN in supercells of 64 and 216 sites, and from r²SCAN's structure in HSE06 and in PBEsol in 64, each at that method's own lattice constants, in a uniform background charge. Since one k-point can distort a defect in the small supercell, r²SCAN relaxed it there with 4 symmetric ones, and the force that one alone then leaves was taken out of the other two methods' relaxations. Its distances and stretching constants are given for the large supercell in r²SCAN, and for the small one in the other two.", "In each of those, force constants were calculated for the guest and its first neighbours, and for any far-moved or spin-bearing atoms and their neighbours, by moves of ±0.02 Å, with symmetry used for equivalent atoms. HSE06 and PBEsol take the change from the small supercell to the large one from r²SCAN. Further out, to about 8 Å, the change in the force constants comes from the defect's strain and the pure crystal's third-order constants.", "Each phonon's rate of scattering is the T-matrix's, which holds to all orders for one defect in an endless crystal (after Mingo and others, 2010). It's averaged over the defect's orientations, multiplied by the concentration, and added to the phonon's other rates. A rate that is given for a frequency is a weighted mean over the phonons within about 12% of it, each scaled to it as the fourth power (or within about 20% and as the square, for the pure crystal's). So near a sharp resonance it can be far from the rate at that very frequency. Mass and bonds interfere, so their separate parts don't add up to the whole. A resonance here is a frequency at which one scattering channel's phase shift rises through an odd multiple of π/2, where that channel scatters as strongly as it can. It may be sharp or very broad, and is counted only if the shift goes on by at least 0.1π before it falls back. The shifts are found with the crystal's spectrum smoothed over about 0.2% of its highest frequency, so a resonance that needs a sharper feature of that spectrum, such as a flat band's edge, isn't counted. In 200 tests on coarser grids of frequencies and wavevectors, 96% gave the same result within 3%. In the others the lowest resonance moved by up to 60%, or was found on only one grid.", "The pure crystal was relaxed in each method, at 0 K and with no thermal expansion. HSE06's was relaxed in r²SCAN with the hybrid's change in the forces and stress added, as found in a supercell of 64 atoms.", "Its harmonic force constants come from moving each atom by ±0.02 Å, in r²SCAN in a supercell of 216 atoms. HSE06's and PBEsol's are those, plus the method's own difference from r²SCAN in 64 atoms. Each supercell has one k-point, away from Γ, and a cutoff of 420 eV. The dipoles' long-range part has VASP's Born charges in PBEsol, and the electronic permittivity in r²SCAN from our DFT code. It's multiplied by 1.02 in HSE06 and 0.92 in PBEsol, as fitted to their distant force constants.", "Its third- and fourth-order constants were fitted to the forces in small, randomly shaken supercells, in r²SCAN and in PBEsol. HSE06 has no fit of its own. It takes r²SCAN's, with the third order multiplied by 1.02, the ratio of the two methods' cubic forces in one shaken supercell.", "The conductivity is the lattice's alone, with three-phonon, four-phonon and natural isotope scattering, and is a mean over directions unless one is named. Relaxation times were summed over a mesh of 29,791 wavevectors, except in the three lowest branches, which our own script summed over 6,000 distinct ones that crowd towards Γ. There the three- and four-phonon rates are interpolated, with the three-phonon ones near Γ calculated on meshes two and four times as fine. For longer waves than were calculated, both are taken to fall as the square of the frequency. What the full solution of the Boltzmann equation adds to the relaxation times' result was taken from a mesh of 9,261 wavevectors, and the tunnelling between branches was added."], "known_error": "This method missed our pass mark against measurements at 300 K. For 11 impurities that give few free carriers, r²SCAN's added thermal resistivity is typically off by a factor of 1.6, either way, where the mark was 1.5. The worst three are off by 2.5 to 3, and the conductivity itself typically by 22%. Of 21 pairs of their samples that differ clearly, 15 are in the right order. A twelfth impurity gave no result. No interstitial is in that check. It's much worse for dopants that give free carriers. For five in Si, 3C-SiC and GaN, the measured added resistivity is typically four times r²SCAN's, and can be far more, probably because the carriers' own scattering is left out. So these values aren't those of a crystal with that many free carriers. The change in the force constants is cut off beyond the nearest atoms, in every method alike. Against r²SCAN's own forces for a frozen sound wave, on ten dopants, that put the bonds' part of the scattering off by about 10% in the middle of the acoustic band, and by a typical factor of 1.5 (2.7 at worst) at the lowest frequencies tested, either way. Against published calculations of 12 defects, r²SCAN's added resistivity is within 40% for nine. For three shallow dopants it's about two to four times smaller than theirs, which we haven't explained."}, "results": {"r²SCAN": {"mean_conductivity_at_300_K_without_free_carriers_W_per_m_K": {"pure": 477, "1e17 per cm³": 477, "1e18 per cm³": 475, "1e19 per cm³": 459, "1e20 per cm³": 369, "1e21 per cm³": 209}, "defects_per_cm3_that_lower_it_by": {"a tenth": 3.1e+19, "half": 6.4e+20}, "with_1e20_defects_per_cm3": {"fall_at_300_K_percent": 23, "added_thermal_resistivity_at_300_K_m_K_per_kW": 0.61, "conductivity_at_300_K_with_part_of_the_scattering_W_per_m_K": {"the change of the bonds alone, as if the guest had no mass": 374}, "other_conductivities_W_per_m_K": {"at 200 K": {"pure": 921, "with_defects": 653}, "at 400 K": {"pure": 317, "with_defects": 259}, "at 600 K": {"pure": 190, "with_defects": 165}, "with boundaries that limit free paths to 20 nm, at 300 K": {"pure": 37.9, "with_defects": 33.9}, "with boundaries that limit free paths to 100 nm, at 300 K": {"pure": 115, "with_defects": 91.3}, "with boundaries that limit free paths to 1000 nm, at 300 K": {"pure": 282, "with_defects": 206}}, "below_which_half_of_the_heat_is_carried_by_relaxation_times_at_300_K": {"frequency_THz": {"pure": 5.7}, "free_path_nm": {"pure": 470}}, "mean_scattering_rates_of_phonons_at_300_K_per_ns": {"2 THz": {"by_the_defects": 0.037, "by_their_bonds_alone": 0.034, "in_the_pure_crystal": 1.9}, "3 THz": {"by_the_defects": 0.21, "by_their_bonds_alone": 0.19, "in_the_pure_crystal": 9.2}, "4 THz": {"by_the_defects": 0.71, "by_their_bonds_alone": 0.66, "in_the_pure_crystal": 8.1}, "6 THz": {"by_the_defects": 3.8, "by_their_bonds_alone": 3.6, "in_the_pure_crystal": 25}, "8 THz": {"by_the_defects": 18, "by_their_bonds_alone": 17, "in_the_pure_crystal": 28}, "12 THz": {"by_the_defects": 65, "by_their_bonds_alone": 62, "in_the_pure_crystal": 100}}}, "lowest_resonance": "none up to 13 THz, below which over 90% of the pure crystal's heat is carried", "the_guest's_neighbours": [{"to": "4 C", "distance_Å": 1.89, "stretching_constant_eV_per_Å2": 5.1}, {"to": "6 Si", "distance_Å": 2.26, "stretching_constant_eV_per_Å2": 4.9}], "principal_stiffnesses_against_moving_that_atom_alone_eV_per_Å2": {"Li": [14.7, 14.7, 14.7]}}, "HSE06": {"mean_conductivity_at_300_K_without_free_carriers_W_per_m_K": {"pure": 517, "1e17 per cm³": 517, "1e18 per cm³": 515, "1e19 per cm³": 496, "1e20 per cm³": 393, "1e21 per cm³": 219}, "defects_per_cm3_that_lower_it_by": {"a tenth": 2.8e+19, "half": 5.7e+20}, "with_1e20_defects_per_cm3": {"fall_at_300_K_percent": 24, "added_thermal_resistivity_at_300_K_m_K_per_kW": 0.61, "conductivity_at_300_K_with_part_of_the_scattering_W_per_m_K": {"the change of the bonds alone, as if the guest had no mass": 399}, "other_conductivities_W_per_m_K": {"at 200 K": {"pure": 986, "with_defects": 687}, "at 400 K": {"pure": 344, "with_defects": 277}, "at 600 K": {"pure": 207, "with_defects": 177}, "with boundaries that limit free paths to 20 nm, at 300 K": {"pure": 39.1, "with_defects": 35.0}, "with boundaries that limit free paths to 100 nm, at 300 K": {"pure": 121, "with_defects": 95.2}, "with boundaries that limit free paths to 1000 nm, at 300 K": {"pure": 305, "with_defects": 219}}, "below_which_half_of_the_heat_is_carried_by_relaxation_times_at_300_K": {"frequency_THz": {"pure": 5.8}, "free_path_nm": {"pure": 510}}, "mean_scattering_rates_of_phonons_at_300_K_per_ns": {"2 THz": {"by_the_defects": 0.038, "by_their_bonds_alone": 0.034, "in_the_pure_crystal": 1.9}, "3 THz": {"by_the_defects": 0.21, "by_their_bonds_alone": 0.19, "in_the_pure_crystal": 8.5}, "4 THz": {"by_the_defects": 0.73, "by_their_bonds_alone": 0.67, "in_the_pure_crystal": 7.4}, "6 THz": {"by_the_defects": 3.9, "by_their_bonds_alone": 3.7, "in_the_pure_crystal": 22}, "8 THz": {"by_the_defects": 19, "by_their_bonds_alone": 17, "in_the_pure_crystal": 28}, "12 THz": {"by_the_defects": 64, "by_their_bonds_alone": 62, "in_the_pure_crystal": 91}}}, "lowest_resonance": "none up to 13 THz, below which over 90% of the pure crystal's heat is carried", "the_guest's_neighbours": [{"to": "4 C", "distance_Å": 1.89, "stretching_constant_eV_per_Å2": 5.1}, {"to": "6 Si", "distance_Å": 2.25, "stretching_constant_eV_per_Å2": 5.0}], "principal_stiffnesses_against_moving_that_atom_alone_eV_per_Å2": {"Li": [14.7, 14.7, 14.7]}}, "PBEsol": {"mean_conductivity_at_300_K_without_free_carriers_W_per_m_K": {"pure": 463, "1e17 per cm³": 462, "1e18 per cm³": 461, "1e19 per cm³": 444, "1e20 per cm³": 351, "1e21 per cm³": 195}, "defects_per_cm3_that_lower_it_by": {"a tenth": 2.8e+19, "half": 5.6e+20}, "with_1e20_defects_per_cm3": {"fall_at_300_K_percent": 24, "added_thermal_resistivity_at_300_K_m_K_per_kW": 0.69, "conductivity_at_300_K_with_part_of_the_scattering_W_per_m_K": {"the change of the bonds alone, as if the guest had no mass": 356}, "other_conductivities_W_per_m_K": {"at 200 K": {"pure": 892, "with_defects": 619}, "at 400 K": {"pure": 306, "with_defects": 246}, "at 600 K": {"pure": 182, "with_defects": 157}, "with boundaries that limit free paths to 20 nm, at 300 K": {"pure": 37.5, "with_defects": 33.4}, "with boundaries that limit free paths to 100 nm, at 300 K": {"pure": 113, "with_defects": 88.8}, "with boundaries that limit free paths to 1000 nm, at 300 K": {"pure": 279, "with_defects": 200}}, "below_which_half_of_the_heat_is_carried_by_relaxation_times_at_300_K": {"frequency_THz": {"pure": 5.5}, "free_path_nm": {"pure": 510}}, "mean_scattering_rates_of_phonons_at_300_K_per_ns": {"2 THz": {"by_the_defects": 0.048, "by_their_bonds_alone": 0.043, "in_the_pure_crystal": 2.6}, "3 THz": {"by_the_defects": 0.27, "by_their_bonds_alone": 0.25, "in_the_pure_crystal": 8.7}, "4 THz": {"by_the_defects": 0.93, "by_their_bonds_alone": 0.86, "in_the_pure_crystal": 7.2}, "6 THz": {"by_the_defects": 5.0, "by_their_bonds_alone": 4.7, "in_the_pure_crystal": 25}, "8 THz": {"by_the_defects": 27, "by_their_bonds_alone": 25, "in_the_pure_crystal": 32}, "12 THz": {"by_the_defects": 55, "by_their_bonds_alone": 52, "in_the_pure_crystal": 100}}}, "lowest_resonance": "none up to 13 THz, below which over 90% of the pure crystal's heat is carried", "the_guest's_neighbours": [{"to": "4 C", "distance_Å": 1.89, "stretching_constant_eV_per_Å2": 4.9}, {"to": "6 Si", "distance_Å": 2.26, "stretching_constant_eV_per_Å2": 4.8}], "principal_stiffnesses_against_moving_that_atom_alone_eV_per_Å2": {"Li": [14.1, 14.1, 14.1]}}}, "agreement": "At 300 K, 1e20 of these defects per cm³ lower the mean conductivity by 23% in r²SCAN, 24% in HSE06 and 24% in PBEsol. So the methods agree closely on the added resistivity, whose largest value is 1.12 times the smallest. None of them has a resonance in the range that was searched.", "structure": {"host": {"cell_in_Å": {"r²SCAN": {"a": 4.354}, "HSE06": {"a": 4.344}, "PBEsol": {"a": 4.358}}, "sites_in_r²SCAN": [["Si", "4a", 0.0, 0.0, 0.0], ["C", "4c", 0.25, 0.25, 0.25]], "starting_structure": "a measured one from the Crystallography Open Database"}, "the_guest's_place_in_r²SCAN_as_fractions_of_the_cell": [0.5, 0.0, 0.0], "nearby_atoms_in_r²SCAN_in_Å_from_the_guest_with_x_along_a_and_y_in_the_plane_of_a_and_b": [["Li", 0.0, 0.0, 0.0], ["C", -1.09, 1.09, 1.09], ["C", 1.09, -1.09, 1.09], ["C", -1.09, -1.09, -1.09], ["C", 1.09, 1.09, -1.09], ["Si", -2.26, 0.0, 0.0], ["Si", 0.0, 2.26, 0.0], ["Si", 0.0, 0.0, 2.26], ["Si", 0.0, -2.26, 0.0], ["Si", 2.26, 0.0, 0.0], ["Si", 0.0, 0.0, -2.26]]}, "notes": {"on all the methods": ["These values are for this defect alone, spread at random, with no clusters or precipitates. The higher concentrations may be far more than the crystal can dissolve.", "A charged defect comes with free carriers or with other defects that balance its charge, and their own scattering is left out, as is any heat that carriers conduct. For a shallow dopant, the free carriers can scatter more than the dopant does.", "The charge's pull on the ions is included only within the supercell. In 16 tests in r²SCAN, carrying it on to 11 Å by Coulomb's law typically raised the added resistivity by about 10% (from −4 to +21%), so it's probably a little low here, unless other charges screen that pull. The rates at the lowest frequencies typically rose by half, and at most nearly threefold, while some others fell. In 56 more tests it moved the lowest resonance by over 10% in about a tenth, and at most by a factor of two.", "Spin–orbit coupling is left out.", "In r²SCAN, the added resistivity at 1e20 per cm³ changes by 3.2% without the finest mesh of wavevectors, by relaxation times.", "The pure crystal's own force constants and scattering rates were calculated once beforehand, in 93 core-hours, which the runs below leave out.", "VASP prints its BRMIX warning once in a charged cell's first, rough run, since that starts from neutral atoms' density. That one is harmless."]}, "run_times": ["r²SCAN relaxation in VASP, 2 runs (65 to 217 atoms): 178 to 559 s each on 32 vCPUs (AMD EPYC, Intel Xeon).", "r²SCAN relaxation in VASP (65 atoms): 31 s on 16 vCPUs (Intel Xeon).", "r²SCAN force constants in VASP (65 atoms): 277 s on 16 vCPUs (Intel Xeon).", "the change in the force constants, and the supercell's stability, 4 runs: 2 s each on 4 vCPUs (AMD EPYC, Intel Xeon).", "r²SCAN force constants in VASP, 3 runs (217 atoms): 831 to 1,020 s each on 32 vCPUs (AMD EPYC).", "the T-matrix, and the Boltzmann equation in phono3py, 3 runs: 344 to 423 s each on 16 vCPUs (AMD EPYC).", "the scattering's phase shifts, for any resonances, 3 runs: 66 to 71 s each on 16 vCPUs (AMD EPYC, Intel Xeon).", "HSE06 relaxation in VASP (65 atoms): 114 s on 16 vCPUs (AMD EPYC).", "HSE06 force constants in VASP (65 atoms): 564 s on 16 vCPUs (Intel Xeon).", "PBEsol relaxation in VASP (65 atoms): 49 s on 16 vCPUs (Intel Xeon).", "PBEsol force constants in VASP (65 atoms): 224 s on 16 vCPUs (AMD EPYC)."]}